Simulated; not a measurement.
{"formula": "Sc2GeAt2", "space_group": "R-3m", "property": "effective masses", "method": {"name": "r²SCAN+rVV10 without spin–orbit coupling or phonons, as the bare bands' conductivity masses, averaged over each edge's carriers at 300 K", "program": "The DFT code and BoltzTraP2 26.3.1", "known_error": "In our tests on two lead chalcogenides, of whose gaps spin–orbit coupling takes much, masses without it were about four times the measured ones or more."}, "notes": ["A carrier's mass is the harmonic mean over directions.", "The distance to the next band is the least at one k-point, among the states within 0.1 eV of the edge.", "Spin–orbit coupling splits a degenerate valence top, and can make the holes' density-of-states mass lighter.", "Coordinates of k are in the reciprocal axes of the conventional cell.", "The remaining notes are on the crystal's structure and ground state.", "Nearly all the compounds of At from which the hull is built are copies of like elements' compounds, so a missing competing phase is likelier than usual.", "Spin–orbit coupling, left out unless a result names it, is strong in At. In our r²SCAN tests it raised four astatides' formation energies by 0.2 eV per At atom, lowered KAtF₄'s by as much, and narrowed the astatides' gaps by up to 0.9 eV.", "With spin–orbit coupling a gap in r²SCAN+rVV10 is usually too narrow, so it needn't be nearer the real one than the gap without."], "caution": "Some of these results are doubtful; see the notes after them.", "structure": {"cell": {"a": 4.053, "c": 31.29}, "sites": [["Sc", "6c", 0, 0, 0.3789], ["Ge", "3a", 0, 0, 0], ["At", "6c", 0, 0, 0.2238]], "relaxed_in": "r²SCAN+rVV10", "starting_structure": "a guess, made by putting other elements into another crystal's structure, with its cell estimated from like compounds, by learned potentials and a fit to DFT's volumes"}, "values": {"electron_mass_mₑ": 0.49, "electron_masses_by_direction_mₑ": {"in the ab plane": 0.33, "along c": 5.6}, "electron_density_of_states_mass_mₑ": 2.1, "effective_density_of_conduction_states_at_300_K_per_cm3": 7.5e+19, "conduction_bottom_at": "zone-boundary point k = (0.5, 0, 0.5)", "distance_to_the_next_conduction_band_eV": 1.89, "hole_mass_mₑ": 0.49, "hole_masses_by_direction_mₑ": {"in the ab plane": 0.34, "along c": 4.2}, "hole_density_of_states_mass_mₑ": 1.1, "effective_density_of_valence_states_at_300_K_per_cm3": 2.9e+19, "valence_top_at": "Γ", "distance_to_the_next_valence_band_eV": 0.0}, "ground_state": {"method": "r²SCAN+rVV10", "program": "dft", "energy_above_hull_meV_per_atom": 0, "magnetic_order": "none"}, "notes_on_the_results": {"notes": ["Spin–orbit coupling, which is left out, takes much of HSE06's gap, so the real masses may be far from these, and even several times lighter.", "Two bands meet at the valence top, to within 5 meV.", "With spin–orbit coupling HSE06 leaves little or no gap, so the real crystal may be a semimetal without these band edges.", "The remaining notes are on the crystal's structure and ground state.", "In r²SCAN+rVV10, a gap as narrow as this crystal's is often half the real one, or less.", "Spin–orbit coupling takes the ground state's density of states at the Fermi level from 0.00 to 0.15 per eV per atom."]}, "run_times": {"this_property": ["r²SCAN+rVV10 single point with band energies (5 atoms, 169 k-points, bands at 49 k-points): 27 s on 4 vCPUs (Intel Xeon).", "r²SCAN+rVV10 single point with band energies, 5 runs (5 atoms, 169 k-points): from 11 s to 35 s (both of those: bands at 320 k-points) on 16 vCPUs, summing to 96 s.", "BoltzTraP2, band interpolation and Boltzmann transport (5 atoms, 4 bands, 715 irreducible k-points): 28 s on 4 vCPUs (Intel Xeon).", "Together these used 29 vCPU-minutes."]}}